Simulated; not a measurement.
{"formula": "Cu2HgGeS4", "space_group": "Pmn2_1", "property": "relaxed structure and formation energy", "method": {"name": "r²SCAN", "program": "dft", "known_error": "On compounds other than oxides and halides in our tests, it missed measured formation enthalpies by 0.06 eV per atom and volumes by 1.6% on average. Its competing phases and elements may have used one too. Put on one zero, their energies agreed within 0.13 meV per atom in nine of ten, but about one magnetic run in fifty ended in another state."}, "notes": ["A learned potential took the relaxation's first steps, and DFT finished it. No distortion of lower symmetry was looked for, except any that an order of spins or orbitals brings, so the crystal may be unstable against one.", "The values with spin–orbit coupling rest on a further run, with no atom moved. All the others leave it out.", "The hull is built from a list of measured and predicted phases of these elements, in the same method. Most of those were relaxed by a learned potential and then loosely by DFT, which in a few left the potential's cell as it was.", "In our tests the cohesive energies of 22 transition metals missed by 0.4 eV per atom on average, and a compound carries its elements' errors in proportion.", "A label such as S1 counts that element's sites, in the structure's order.", "r²SCAN puts Cu's and Ag's filled d levels too high, so such a compound's gap is typically 0.6 to 1.1 eV too narrow, and can close."], "caution": "Some of these results are doubtful; see the notes after them.", "values": {"formation_energy_eV_per_atom": -0.376, "energy_above_hull_meV_per_atom": 1, "cohesive_energy_eV_per_atom": 3.37, "band_gap_eV": 0.36, "gap_is_direct": true, "least_direct_gap_eV": 0.36, "density_g_per_cm3": 5.51, "volume_Å3_per_atom": 19.9, "magnetic_order": "none", "formation_energy_with_spin_orbit_eV_per_atom": -0.379, "band_gap_with_spin_orbit_eV": 0.34, "least_direct_gap_with_spin_orbit_eV": 0.34, "dimensions_of_bonding": 3, "is_polar": true, "nearest_neighbours_Å": {"Ge–S": 2.25, "Cu–S": 2.29, "Hg–S": 2.55}, "neighbours": {"Cu": "4 S (2 at 2.29, 1 at 2.30 and 1 at 2.31 Å) [CuS₄ tetrahedron, angles 103 to 116°]", "Hg": "4 S (1 at 2.55, 1 at 2.57 and 2 at 2.59 Å) [HgS₄ tetrahedron]", "Ge": "4 S (3 at 2.25 and 1 at 2.26 Å) [GeS₄ tetrahedron, angles 104 to 112°]", "S1": "1 Ge at 2.26 Å, 2 Cu at 2.30 Å and 1 Hg at 2.55 Å", "S2": "1 Ge at 2.25 Å, 2 Cu at 2.29 Å and 1 Hg at 2.57 Å", "S3": "1 Ge at 2.25 Å, 2 Cu at 2.29 and 2.31 Å and 1 Hg at 2.59 Å"}, "shortest_distances_of_other_pairs_Å": {"Cu–Hg": 3.72, "Cu–Ge": 3.75, "Hg–Ge": 3.79, "Cu–Cu": 3.84}, "lowest_mixture_of_other_formulas": [{"formula": "Cu5Ge2S7", "space_group": "C2", "share_of_atoms": 0.7, "formation_energy_eV_per_atom": -0.427, "structure_is_by_analogy": true}, {"formula": "HgS", "space_group": "P3_221", "share_of_atoms": 0.2, "formation_energy_eV_per_atom": -0.24, "structure_is_from": "the Materials Project"}, {"formula": "GeS2", "space_group": "P2_1/c", "share_of_atoms": 0.075, "formation_energy_eV_per_atom": -0.402, "structure_is_from": "the Materials Project"}, {"formula": "Hg", "share_of_atoms": 0.025}], "energy_above_that_mixture_meV_per_atom": 1}, "measured": ["Measured: band gap 1.6 eV (high-temperature orthorhombic).", "Measured: density 5.526 g/cm³ (wurtz-stannite, 300 K, X-ray).", "Measured: density 5.5185 g/cm³ (high-temperature orthorhombic, calculated from X-ray cell).", "Measured on Cu2HgGeS4 (I-42m): volume 19.84 Å³/atom (diffraction)."], "structure": {"cell": {"a": 7.704, "b": 6.544, "c": 6.316}, "sites": [["Cu", "4b", 0.2495, 0.1698, 0], ["Hg", "2a", 0, 0.3448, 0.4947], ["Ge", "2a", 0, 0.6776, 0.0033], ["S", "2a", 0, 0.3432, 0.091], ["S", "2a", 0, 0.7088, 0.6479], ["S", "4b", 0.2297, 0.8446, 0.1382]], "relaxed_in": "r²SCAN", "before_relaxation": {"source": "a calculated one from the Materials Project", "space_group": "Pmn2_1", "cell": {"a": 7.678, "b": 6.521, "c": 6.308}, "sites": [["Cu", "4b", 0.2496, 0.1667, 0], ["Hg", "2a", 0, 0.3488, 0.496], ["Ge", "2a", 0, 0.6757, 0.0053], ["S", "2a", 0, 0.3402, 0.0943], ["S", "2a", 0, 0.7108, 0.6495], ["S", "4b", 0.2306, 0.8432, 0.1401]]}}, "notes_on_the_results": {"notes": ["With a gap as narrow as this crystal's, r²SCAN can put the wrong valley lowest, as it does in Ge.", "Through its 4 S, Cu shares corners with 4 Cu (Cu–S–Cu 113 to 115°), 4 Hg and 4 Ge. Through its 4 S, Hg shares corners with 8 Cu and 4 Ge. Through its 4 S, Ge shares corners with 8 Cu and 4 Hg.", "The formation energy is relative to fcc Cu, solid Hg, diamond Ge and orthorhombic S₈.", "Another structure of this formula, a measured one (COD 1532032) in space group I-42m, lies 2 meV per atom below the crystal, which counts as a tie, and has nearly the same volume.", "The relaxed crystal is itself among the listed phases, one from the Materials Project, and the Materials Project or the COD lists a sample in its space group.", "No moments survive from a start with parallel spins.", "The band gap is direct, at Γ.", "Spin–orbit coupling changes the gap by at most a third, and on average narrows the direct gaps by under a third of the least one, so the bands are taken not to be inverted by it."]}, "run_times": {"relaxation_and_ground_state": ["r²SCAN single point, 6 runs (16 atoms): from 15 s (36 k-points) to 59 s (36 k-points, spin-polarised) on 4 vCPUs, summing to 3.6 min.", "r²SCAN relaxation (16 atoms, 72 k-points, 5 steps): 27 s on 4 vCPUs (AMD EPYC 9R45).", "r²SCAN single point with band energies (16 atoms, 72 k-points, bands at 95 k-points): 21 s on 16 vCPUs (AMD EPYC).", "r²SCAN single point with band energies (16 atoms, 72 k-points, bands at 4 k-points): 24 s on 4 vCPUs (AMD EPYC).", "r²SCAN+SOC single point with band energies, 2 runs (16 atoms, 36 k-points): 22 s (with a search for the band edges over many further k-points) and 47 s (bands at 11 k-points) on 16 vCPUs.", "Together these used 42 vCPU-minutes."]}}